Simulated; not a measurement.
{"formula": "CaAgAu4In2", "space_group": "R-3m", "property": "Bader charges", "method": {"name": "r²SCAN, with Bader's analysis of the density", "program": "our DFT code", "known_error": "In our tests on over 100 crystals, our DFT code's and VASP's mean charges of an element differed by 0.01 e in the median, and by about 0.3 e at most, in perchlorates, where our DFT code's match a calculation with all the electrons."}, "notes": ["Sites are numbered by element in the order of the structure's list, and are given only where an element's atoms differ by 0.05 e or more.", "A Bader charge is not an oxidation state: in a salt it's usually smaller, and in an alloy it also counts how the atoms share the space.", "Our own script averages the atoms' charges, and gives any maximum of the density on a bond between two like atoms of a non-metal or metalloid to those atoms.", "Electrons between the atoms, as in an electride, count as an atom's unless the density has a maximum there.", "The values leave out spin–orbit coupling."], "values": {"mean_charges_e": {"Ca": 1.44, "Ag": 0.19, "Au": -0.74, "In": 0.67}, "charges_of_unlike_sites_e": {"Au1": -0.57, "Au2": -0.92}, "mean_basin_volumes_Å3": {"Ca": 13.4, "Ag": 16.3, "Au": 24.4, "In": 18.5}}, "structure": {"cell": {"a": 4.699, "c": 25.799}, "sites": [["Ca", "3a", 0, 0, 0], ["Ag", "3b", 0, 0, 0.5], ["Au", "6c", 0, 0, 0.128], ["Au", "6c", 0, 0, 0.3906], ["In", "6c", 0, 0, 0.2452]], "relaxed_in": "r²SCAN", "starting_structure": "a calculated one from the Alexandria database"}, "ground_state": {"method": "r²SCAN", "program": "our DFT code", "energy_above_hull_meV_per_atom": 79, "magnetic_order": "none"}, "run_times": {"this_property": ["Our DFT code, r²SCAN single point with Bader charges (8 atoms, 578 k-points): 33 s on 4 vCPUs (Intel Xeon)."]}}